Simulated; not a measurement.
{"formula": "Na2PdO2", "space_group": "Immm", "property": "point defect", "of": {"defect": "Ca on Na's site"}, "method": {"name": "r²SCAN supercell at one k-point, searched from several starting structures in PBEsol, relaxed in VASP, given its energies by single points in our DFT code, corrected for its size, and set against HSE06's band edges", "program": "VASP 6.6.1 for the supercells' structures, with our DFT code for their energies, our DFT code for the band edges and the permittivity, and pydefect 0.10.1 for the correction", "known_error": "Twenty donors' levels were 0.15 eV from measured ones on average, but the seven deeper than 0.1 eV were 0.4 off and the worst 1.4; formation energies were 0.5 eV off for Schottky and Frenkel pairs, nearly all in halides, and a like calculation of neutral oxygen vacancies was 0.8 eV off. All those tests but the oxygen vacancies' had VASP's energies for the supercells, and not our DFT code's. The cells weren't relaxed again in our DFT code, which would usually change the energies only slightly. A capture's relaxation and emission peak are more sensitive to that."}, "notes": ["Charges from +1 to −1 were calculated, in a supercell of 60 atoms whose images lie 9.5 Å apart. There, at one mean-value k-point, away from Γ, VASP relaxed ten defect structures with PBEsol, and then, with r²SCAN, the best at each charge that the defect held. A relaxation stops, often at its first step in the second functional, once it is predicted to gain under 4 meV more in the first or 8 meV in the second, and that gain is counted. One that runs out of steps may have up to 50 meV left. The size correction (after Kumagai and Oba) uses a static permittivity of 5.4 to 10.6 by axis.", "Only the nearest neighbours are listed, so longer bonds may be left out. In such a compound of Pd, HSE06's gap may be too wide as well as too narrow, and the levels' depths err with it. The edges' error also passes into the formation energies of charged states, and of those with a shallow or localised carrier.", "The remaining notes are on the crystal's structure and ground state.", "In our tests on compounds of Rh, Ir, Pd, Pt or Au with oxygen or a halogen, the gap in r²SCAN was typically 30 to 50% narrower than HSE06's, which may itself be too wide."], "caution": "Some of these results are doubtful; see the notes after them.", "structure": {"cell": {"a": 3.071, "b": 4.549, "c": 9.63}, "sites": [["Na", "4i", 0, 0, 0.3201], ["Pd", "2a", 0, 0, 0], ["O", "4j", 0.5, 0, 0.14]], "relaxed_in": "r²SCAN", "starting_structure": "a calculated one, made by putting other elements into a structure from the Materials Project or the Crystallography Open Database and relaxing it with the learned potential PET-OMat"}, "values": {"host_band_gap_eV": 3.11, "stable_charges": [1, 0], "further_charges_may_be_stable": true, "transition_levels": [{"charges": "+1/0", "above_valence_band_eV": 1.97, "below_conduction_band_eV": 1.14, "kind": "electron localised at the defect"}], "formation_energy_with_fermi_level_at_valence_band_top_eV": {"+1": -0.13, "0": 1.84}, "formation_energy_with_fermi_level_in_mid_gap_eV": 1.43, "growth_for_these_energies": {"favours_the_defect": "most", "chemical_potentials_from_elements_at_0_K_eV": {"Ca": -4.33, "Na": -0.98}, "in_equilibrium_with": ["elemental Pd", "solid CaO from the Materials Project"]}, "unpaired_electrons": {"+1": 0, "0": 1}, "capture_of_a_carrier": {"charge_before": 0, "captures": "hole", "zero_phonon_line_eV": 1.97, "relaxation_energy_eV": 0.85, "mean_phonon_energy_meV": 54, "huang_rhys_factor": 15.7, "classical_barrier_to_nonradiative_capture_eV": 0.37, "emission_peak_if_radiative_eV": 1.11, "emission_width_at_300_K_eV": 0.57}}, "ground_state": {"method": "r²SCAN", "program": "our DFT code", "energy_above_hull_meV_per_atom": 0, "magnetic_order": "none"}, "notes_on_the_results": {"notes": ["Aligned by the mean electrostatic potential, HSE06's valence-band top lies 0.90 eV below r²SCAN's, and its conduction-band bottom 0.65 eV above r²SCAN's, whose gap is 1.56 eV with the supercell's settings. Unless it is said below, a deep level stays put while those edges move, so its depth changes by that edge's shift.", "The formation energies and levels are from single points in our DFT code with r²SCAN, at the same k-point, on the structures that VASP relaxed: the perfect cell's and the defect's at charges of +1 and −1, and also as the trapped electron distorts it. The elements' energies are our DFT code's too, as the chemical potentials are. The structures, the spins, the orbitals that decide which states count and the relaxation that follows a capture are VASP's. So are r²SCAN's own gap and band edges above, and the energy by which the perfect crystal traps a carrier, which therefore compares only roughly with the energies here.", "At the level (+1/0) the electron is localised on a single Pd (one with 4 O neighbours). Its energy is taken from the orbital that it fills, in the distorted cell with that orbital empty, since r²SCAN would spread it out, and moves with the conduction-band bottom from r²SCAN to HSE06. It isn't known whether the defect can turn negative, since no starting structure put a second electron into the first one's distortion.", "At a charge of +1, it has 4 O at 2.24 to 2.28 Å, where Na had 4 O at 2.31 Å. At a charge of 0 the defect has the localised electron. 57% of its orbital is on one Pd, with 37% in all on four O nearby. The Pd's 4 bonds to O, of 2.03 to 2.07 Å, lengthen by between 0.13 and 0.16 Å.", "At a charge of 0 the defect can capture a hole from the valence-band top, which frees 1.97 eV. The atoms then move, by 2.1 amu^½ Å in mass-weighted distance, and give 0.85 eV to phonons, so the emission peaks at 1.11 eV. Of that relaxation, 0.21 eV is the correction for the cell's size, mostly for the ions' polarisation beyond it. The motion and its forces are only those within the cell. By the forces that set off that motion, the phonons' mean energy is 54 meV, and so the Huang–Rhys factor is 16. That makes the band 0.51 eV wide at half its height in the cold, and 0.57 eV at 300 K. The two states' parabolas cross 0.37 eV up, which is the classical barrier to capture without light. Any error in HSE06's gap passes into these energies. Stiff modes rule the phonons' mean energy, so the Huang–Rhys factor is a lower bound. In our tests in GaN, this method's emission peaks were 0.15 to 0.9 eV too low.", "At a charge of −1 the extra electrons spread widely from each of the search's usual starting structures that settled in PBEsol, whose conduction band lies too low. So four distorted starting structures were relaxed again at a k-point where that band lies 0.31 eV higher. None gave a settled structure with those electrons localised in the gap. A DX centre isn't ruled out.", "These further numbers aren't settled. A state at a charge of −1 isn't counted, since this method can't put a further, loosely held electron on the same footing as the trapped first one. If it is counted, then by r²SCAN's own states, at +1 and −1, without the trapped one, (+1/−1) lies 0.00 eV below the conduction-band bottom. A carrier in a wide orbital is counted from its band edge there, and moves with it from r²SCAN to HSE06. The energy of so spread an electron depends on the cell. At its one k-point, the perfect crystal's lowest empty level lies 0.07 eV above the conduction-band bottom.", "By this method an electron also traps itself in the perfect crystal, by 0.49 eV, so no more than the rest of its depth binds it to the defect.", "O₂ is taken as no richer than at 1000 K and 1 bar, and all else is at 0 K. With the Fermi level less than 0.13 eV above the valence-band top its energy is below zero, so it would form until it had pushed the Fermi level back."]}, "run_times": {"this_property": ["Our DFT code, r²SCAN single point (5 atoms, 135 k-points): 7 s on 4 vCPUs (Intel Xeon).", "Our DFT code, HSE06 single point with band energies (5 atoms, 135 k-points, bands at 7 k-points): 34 s on 16 vCPUs (Intel Xeon).", "Our DFT code, r²SCAN single point with band energies (5 atoms, 384 k-points, bands at 4 k-points): 8 s on 4 vCPUs (Intel Xeon).", "Our DFT code, r²SCAN DFPT Γ-point phonons, permittivity and Born charges with their ground state (5 atoms, 240 k-points, further k-points of its own for the field's response): 12 s on 16 vCPUs (Intel Xeon).", "pydefect, finite-size charge corrections, 18 runs: 2 to 3 s each on 4 vCPUs (AMD EPYC), summing to 43 s.", "Our DFT code, r²SCAN single point, 4 runs (60 atoms, 1 k-point): from 18 s (charged cell) to 22 s on 4 vCPUs (Intel Xeon), summing to 78 s.", "Our DFT code, r²SCAN single point with band energies (5 atoms, 384 k-points, bands at 22 k-points): 7 s on 4 vCPUs (Intel Xeon).", "Its runs, timed or not, include those on the perfect crystal, and any on an element, but not those behind its hull of competing phases."]}}